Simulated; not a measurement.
{"formula": "V2CrFe", "space_group": "P4/mmm", "property": "magnetic ground state among collinear orders", "method": {"name": "r²SCAN", "program": "dft", "known_error": "On metals of V to Ni other than oxides and halides in our tests, it told rightly whether a magnet has a net moment or is an antiferromagnet in 82 of 96, made strong magnets' net moments 14% too large on average, and gave moments to 13 of 22 that have no magnetic order. Its competing phases and elements may have used any of our builds. Put on one zero, their energies agreed within 0.13 meV per atom in nine of ten, but about one magnetic run in fifty ended in another state."}, "notes": ["The moments are spins alone, and a site's is that within a sphere whose radius is about 0.4 of its atom's shortest bond.", "The polarisation is averaged over about 0.1 eV.", "Moments that are too large can reverse the polarisation's sign, as they do in iron.", "In our tests r²SCAN made most magnetic metals' net moments too large, a few by over half. A weak moment can be several times too large, and even a large one may not be real."], "caution": "Some of these results are doubtful; see the notes after them.", "structure": {"cell": {"a": 4.136, "c": 2.962}, "sites": [["V", "2e", 0, 0.5, 0.5], ["Cr", "1a", 0, 0, 0], ["Fe", "1c", 0.5, 0.5, 0]], "relaxed_in": "r²SCAN", "starting_structure": "a calculated one from the Open Quantum Materials Database"}, "values": {"magnetic_order": "ferrimagnetic", "kind_of_order_is_decided_in_this_method": true, "net_moment_μB_per_formula_unit": 0.53, "magnetisation_T": 0.12, "site_moments_μB": {"V": -1.43, "Cr": 1.74, "Fe": 2.2}, "spin_polarisation_at_fermi_level_percent": 3, "list_of_orders": [{"order": "the ground state's order (spins opposed in all of the Cr–V pairs at 2.54 Å, none of the Fe–Fe pairs at 2.96 Å and none at 4.14 Å)", "energy_meV_per_magnetic_atom": 0}, {"order": "spins opposed in none of the Fe–Fe pairs at 2.96 Å and all at 4.14 Å (no moment on V, no moment on Cr and 1.3 μB on Fe)", "energy_meV_per_magnetic_atom": 100}, {"order": "spins opposed in all of the Fe–Fe pairs at 2.96 Å and all at 4.14 Å (no moment on V, no moment on Cr and 0.9 μB on Fe)", "energy_meV_per_magnetic_atom": 108}]}, "ground_state": {"method": "r²SCAN", "program": "dft", "energy_above_hull_meV_per_atom": 0}, "notes_on_the_results": {"notes": ["By their coarse meshes of k-points, the list's energies can be several meV off.", "Spins are opposed in all of the Cr–V pairs at 2.54 Å and in all of the Fe–V pairs at 2.54 Å.", "This is the lowest state found from 18 collinear starts. The list's distances and energies, per V or Cr or Fe atom, are from rougher runs with fewer k-points, on the structure relaxed from parallel spins. Some spins of a parallel start turned over by themselves, so there is no relaxed parallel state to compare with. The list leaves out further states, from +109 up."]}}